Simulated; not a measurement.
{"material": "PtSi on 4H-SiC(000-1)", "family": "contacts to silicon carbide", "design": {"semiconductor": "4H-SiC", "face": "(000-1)", "contact": "PtSi"}, "name": "PtSi on 4H-SiC(000-1)", "semiconductor": "4H-SiC", "semiconductor_face": "(000-1)", "contact": "PtSi", "contact_structure": "MnP type", "contact_space_group": "Pnma", "spin": "none, so any magnetic order is left out", "terminating_element": null, "segregated_element": null, "method": "Periodic cells of alternating semiconductor and contact, each with two interfaces and its own orientation of the contact, which takes the strain. The learned potential PET-MAD chose each cell's endings and arrangement. Our DFT code then relaxed all but the semiconductor's middle in r²SCAN (PAW, 480 eV). A barrier joins r²SCAN's Fermi level to the bulk's HSE06 band edges through the electrostatic potential in that middle, with spin–orbit coupling in the valence edge. It is the named face's, and the interface energy is the mean of that face's and the opposite one's. The interface energy is against the bulk semiconductor and the strained contact, whose strain energy is the learned potential's, at the chemical potentials given, and against the pure element for any added atoms. A relaxation has settled once its forces are under 0.12 eV/Å and the next step promises under 0.03 eV, or once they are under 0.35 eV/Å and two steps have gained under 0.03 eV.", "check_against_measurements": {"summary": "This method failed its comparison with measurements on such contacts. Against 8 published barriers of cleanly laid or reacted contacts on bare 6H-SiC, it was 0.39 eV off (root mean square), and 0.18 eV too high on average. Seven more, on oxygen-covered 3C-SiC, were 0.71 eV too low. Over all 15, the difference between two contacts was 0.51 eV off, which is worse than the 0.41 eV of predicting none, and had the right sign in only 12 of 23 pairs that differ by 0.2 eV or more. Most compounds, and interface energies, are unchecked. The calculated gaps are 0.11 to 0.14 eV under the measured ones in Hara's thesis (Kyoto University). So these values are this method's, and aren't known to be a real contact's.", "properties": {}}, "notes": ["on this polar face the barrier is rough, as the potential's slope in the semiconductor's middle is followed in a straight line to the face", "every interface is clean and at 0 K; the search lets the outer 3 to 4 Å of each crystal mix, which for a reactive metal can take up most or all of the contact, as that may be only 11 Å thick", "the search is short and can miss the lowest arrangement, and the barriers have no image lowering or band bending", "the k-mesh is shifted to leave out the zone's centre, so states at a band's very edge aren't sampled; a negative barrier means that the Fermi level lies in the band, and its size is rough", "VASP supplied the band edges' small steps from the k-mesh to the true extrema, and the spin–orbit shift", "the cells aren't all stoichiometric, so the interface energy can hang on the chemical potentials, which are in the middle of any range that the two crystals allow; in some pairs it moves by more than 1 J/m² over that range", "the search could add or remove outer atoms, so the element that meets the contact needn't be the one that usually ends this face"], "electron_barrier_eV": 1.51, "hole_barrier_eV": 1.62, "hse06_band_gap_eV": 3.14, "interface_energy_J_per_m2": 1.29, "values_are": "means over the cells", "cells_without_a_result": 0, "barrier_standard_error_eV": 0.69, "barrier_standard_error_is": "from these cells' scatter", "chemical_potentials_against_the_elements_eV": {"Si": -0.36, "C": -0.36, "Pt": -1.03}, "cells": [{"contact_face": "(010)", "contact_strains_percent": [3.4, -5.1], "area_angstrom2": 32.8, "formula": "C36Pt14Si50", "electron_barrier_eV": 2.21, "hole_barrier_eV": 0.93, "interface_energy_J_per_m2": 1.05, "rough_electron_barrier_at_the_opposite_face_eV": 1.62, "k_mesh": [6, 4, 1], "largest_force_eV_per_angstrom": 0.084, "relaxation_settled": true, "thickest_mixed_layer_angstrom": 0.0, "contact_atoms": 28, "contact_atoms_over_3.6_angstrom_from_the_semiconductors": 20, "structure_from_the_learned_potential": {"lattice_angstrom": [[4.614, 2.664, 0.0], [-3.076, 5.327, 0.0], [0.093, -1.751, 35.838]], "species": ["Pt", "Si", "Si", "Pt", "Pt", "Pt", "Si", "Si", "Si", "Si", "Si", "Si", "C", "C", "C", "C", "Si", "Si", "Si", "Si", "C", "C", "C", "C", "Si", "Si", "Si", "Si", "C", "C", "C", "C", "Si", "Si", "Si", "Si", "C", "C", "C", "C", "Si", "Si", "Si", "Si", "C", "C", "C", "C", "Si", "Si", "Si", "Si", "C", "C", "C", "C", "Si", "Si", "Si", "Si", "C", "C", "C", "C", "Si", "Si", "Si", "Si", "C", "C", "C", "C", "Si", "Si", "Si", "Si", "C", "C", "C", "C", "Si", "Si", "Pt", "Pt", "Pt", "Pt", "Si", "Si", "Pt", "Si", "Si", "Pt", "Pt", "Si", "Si", "Pt", "Pt", "Si", "Si", "Pt"], "cartesian_positions_angstrom": [[1.444, 3.838, -14.492], [3.37, 2.307, -14.459], [-0.921, 4.439, -14.441], [-0.584, 2.021, -14.386], [0.129, 5.851, -12.811], [-2.568, 5.191, -12.805], [1.346, 2.113, -12.669], [2.484, 5.457, -12.647], [0.009, 5.37, -10.439], [-3.036, 5.314, -10.434], [1.52, 2.659, -10.384], [3.058, 5.319, -10.376], [3.088, 3.534, -9.805], [-0.01, 3.574, -9.805], [-1.534, 6.222, -9.734], [1.542, 6.219, -9.728], [3.08, 3.545, -7.888], [-0.004, 3.561, -7.888], [-1.536, 6.217, -7.863], [1.538, 6.22, -7.86], [-0.005, 1.782, -7.262], [1.54, 4.434, -7.262], [-1.534, 4.442, -7.244], [0.001, 7.107, -7.244], [0.0, 7.108, -5.351], [-0.003, 1.78, -5.358], [1.538, 4.438, -5.359], [-1.536, 4.441, -5.351], [1.538, 6.215, -4.724], [1.536, 0.892, -4.724], [3.075, 3.555, -4.722], [0.001, 3.553, -4.722], [1.538, 6.215, -2.832], [1.538, 0.888, -2.832], [3.076, 3.552, -2.832], [0.0, 3.552, -2.832], [3.076, 5.327, -2.209], [0.0, 5.327, -2.209], [0.0, 0.0, -2.209], [1.538, 2.664, -2.209], [3.076, 5.327, -0.315], [0.0, 5.327, -0.315], [0.0, 0.0, -0.315], [1.538, 2.664, -0.315], [1.538, 6.215, 0.315], [1.538, 0.888, 0.315], [3.076, 3.552, 0.315], [0.0, 3.552, 0.315], [1.538, 6.215, 2.203], [1.538, 0.888, 2.203], [3.076, 3.552, 2.203], [0.0, 3.552, 2.203], [0.0, 7.103, 2.826], [0.0, 1.776, 2.826], [1.538, 4.44, 2.826], [-1.538, 4.44, 2.826], [-0.001, 7.102, 4.725], [-0.0, 1.777, 4.725], [1.538, 4.44, 4.726], [-1.537, 4.437, 4.726], [1.538, 6.216, 5.355], [1.536, 0.885, 5.352], [3.075, 3.55, 5.352], [0.002, 3.551, 5.355], [3.073, 3.55, 7.246], [1.537, 0.883, 7.247], [0.002, 3.55, 7.254], [1.541, 6.214, 7.254], [-0.002, 5.332, 7.86], [-1.531, 2.655, 7.864], [-0.008, 0.006, 7.867], [1.542, 2.652, 7.871], [1.513, 7.97, 9.775], [0.024, 5.318, 9.779], [1.513, 2.646, 9.78], [-1.534, 2.681, 9.784], [1.55, 6.225, 10.339], [0.018, 3.552, 10.341], [-1.561, 6.194, 10.396], [3.053, 3.535, 10.409], [-1.622, 5.694, 12.204], [2.587, 3.716, 12.225], [2.14, 6.105, 12.477], [0.208, 4.119, 12.478], [1.593, 2.04, 13.936], [4.107, 3.01, 14.041], [0.444, 5.883, 14.111], [-0.865, 2.765, 14.125], [0.275, 4.207, 15.877], [-1.746, 5.78, 15.852], [2.615, 3.585, 15.901], [2.251, 6.116, 16.043], [1.522, 2.097, 17.634], [0.431, 5.89, 17.736], [-0.817, 2.741, 17.776], [4.125, 2.916, 17.81], [0.28, 4.21, 19.499], [-1.732, 5.781, 19.543], [2.61, 3.582, 19.591], [2.258, 6.106, 19.647]]}, "structure_relaxed_in_r2scan": {"lattice_angstrom": [[4.614, 2.664, 0.0], [-3.076, 5.327, 0.0], [0.134, -1.698, 35.808]], "species": ["Pt", "Si", "Si", "Pt", "Pt", "Pt", "Si", "Si", "Si", "Si", "Si", "Si", "C", "C", "C", "C", "Si", "Si", "Si", "Si", "C", "C", "C", "C", "Si", "Si", "Si", "Si", "C", "C", "C", "C", "Si", "Si", "Si", "Si", "C", "C", "C", "C", "Si", "Si", "Si", "Si", "C", "C", "C", "C", "Si", "Si", "Si", "Si", "C", "C", "C", "C", "Si", "Si", "Si", "Si", "C", "C", "C", "C", "Si", "Si", "Si", "Si", "C", "C", "C", "C", "Si", "Si", "Si", "Si", "C", "C", "C", "C", "Si", "Si", "Pt", "Pt", "Pt", "Pt", "Si", "Si", "Pt", "Si", "Si", "Pt", "Pt", "Si", "Si", "Pt", "Pt", "Si", "Si", "Pt"], "cartesian_positions_angstrom": [[1.425, 3.79, -14.442], [3.343, 2.284, -14.467], [-0.963, 4.415, -14.466], [-0.619, 2.001, -14.441], [0.103, 5.834, -12.828], [-2.585, 5.162, -12.827], [1.312, 2.068, -12.658], [2.448, 5.428, -12.659], [0.008, 5.36, -10.43], [-3.042, 5.316, -10.43], [1.517, 2.642, -10.384], [3.05, 5.317, -10.384], [3.078, 3.531, -9.808], [-0.015, 3.563, -9.808], [-1.534, 6.209, -9.731], [1.536, 6.219, -9.734], [3.076, 3.539, -7.889], [-0.007, 3.557, -7.889], [-1.538, 6.21, -7.861], [1.535, 6.218, -7.862], [-0.009, 1.776, -7.263], [1.536, 4.432, -7.261], [-1.539, 4.434, -7.241], [-0.004, 7.101, -7.241], [-0.002, 7.104, -5.35], [-0.005, 1.776, -5.359], [1.536, 4.435, -5.357], [-1.537, 4.438, -5.35], [1.537, 6.213, -4.724], [1.535, 0.888, -4.724], [3.075, 3.552, -4.723], [0.0, 3.55, -4.723], [1.538, 6.215, -2.832], [1.538, 0.888, -2.832], [3.076, 3.552, -2.832], [0.0, 3.552, -2.832], [3.076, 5.327, -2.209], [0.0, 5.327, -2.209], [0.0, 0.0, -2.209], [1.538, 2.664, -2.209], [3.076, 5.327, -0.315], [0.0, 5.327, -0.315], [0.0, 0.0, -0.315], [1.538, 2.664, -0.315], [1.538, 6.215, 0.315], [1.538, 0.888, 0.315], [3.076, 3.552, 0.315], [0.0, 3.552, 0.315], [1.538, 6.215, 2.203], [1.538, 0.888, 2.203], [3.076, 3.552, 2.203], [0.0, 3.552, 2.203], [0.0, 7.103, 2.826], [0.0, 1.776, 2.826], [1.538, 4.44, 2.826], [-1.538, 4.44, 2.826], [0.001, 7.103, 4.724], [0.001, 1.777, 4.724], [1.539, 4.44, 4.724], [-1.536, 4.439, 4.724], [1.541, 6.217, 5.354], [1.538, 0.888, 5.35], [3.077, 3.552, 5.349], [0.004, 3.553, 5.354], [3.079, 3.552, 7.24], [1.542, 0.89, 7.24], [0.005, 3.551, 7.249], [1.541, 6.219, 7.249], [0.001, 5.336, 7.858], [-1.53, 2.658, 7.858], [0.001, 0.011, 7.867], [1.548, 2.657, 7.868], [1.517, 7.978, 9.769], [0.017, 5.322, 9.764], [1.518, 2.652, 9.769], [-1.533, 2.681, 9.764], [1.549, 6.225, 10.331], [0.016, 3.555, 10.331], [-1.558, 6.201, 10.406], [3.055, 3.542, 10.406], [-1.622, 5.692, 12.202], [2.583, 3.739, 12.202], [2.142, 6.101, 12.474], [0.205, 4.128, 12.474], [1.59, 2.052, 13.988], [4.113, 3.012, 13.986], [0.429, 5.888, 14.094], [-0.838, 2.752, 14.096], [0.294, 4.202, 15.911], [-1.746, 5.802, 15.871], [2.618, 3.576, 15.873], [2.252, 6.139, 15.921], [1.447, 2.116, 17.69], [0.428, 5.855, 17.728], [-0.863, 2.769, 17.734], [4.096, 2.855, 17.698], [0.3, 4.195, 19.552], [-1.738, 5.807, 19.512], [2.622, 3.582, 19.513], [2.245, 6.154, 19.558]]}}, {"contact_face": "(100)", "contact_strains_percent": [3.4, -1.7], "area_angstrom2": 65.5, "formula": "C64Pt30Si96", "electron_barrier_eV": 0.82, "hole_barrier_eV": 2.31, "interface_energy_J_per_m2": 1.53, "rough_electron_barrier_at_the_opposite_face_eV": 1.92, "k_mesh": [4, 4, 1], "largest_force_eV_per_angstrom": 0.075, "relaxation_settled": true, "thickest_mixed_layer_angstrom": 0.0, "contact_atoms": 54, "contact_atoms_over_3.6_angstrom_from_the_semiconductors": 35, "structure_from_the_learned_potential": {"lattice_angstrom": [[6.152, 0.0, 0.0], [0.0, 10.655, 0.0], [1.642, 5.187, 35.188]], "species": ["Pt", "Pt", "Pt", "Pt", "Pt", "Pt", "Si", "Si", "Si", "Si", "Si", "Si", "Pt", "Pt", "Pt", "Pt", "Pt", "Pt", "Si", "Si", "Si", "Si", "Si", "Si", "Si", "Si", "C", "C", "C", "C", "C", "C", "C", "C", "Si", "Si", "Si", "Si", "Si", "Si", "Si", "Si", "C", "C", "C", "C", "C", "C", "C", "C", "Si", "Si", "Si", "Si", "Si", "Si", "Si", "Si", "C", "C", "C", "C", "C", "C", "C", "C", "Si", "Si", "Si", "Si", "Si", "Si", "Si", "Si", "C", "C", "C", "C", "C", "C", "C", "C", "Si", "Si", "Si", "Si", "Si", "Si", "Si", "Si", "C", "C", "C", "C", "C", "C", "C", "C", "Si", "Si", "Si", "Si", "Si", "Si", "Si", "Si", "C", "C", "C", "C", "C", "C", "C", "C", "Si", "Si", "Si", "Si", "Si", "Si", "Si", "Si", "C", "C", "C", "C", "C", "C", "C", "C", "Si", "Si", "Si", "Si", "Si", "Si", "Si", "Si", "C", "C", "C", "C", "C", "C", "C", "C", "Si", "Si", "Si", "Si", "Si", "Si", "Si", "Si", "Pt", "Pt", "Pt", "Pt", "Pt", "Pt", "Si", "Si", "Si", "Si", "Si", "Si", "Pt", "Pt", "Pt", "Pt", "Pt", "Pt", "Si", "Si", "Si", "Si", "Si", "Si", "Pt", "Pt", "Pt", "Pt", "Pt", "Pt", "Si", "Si", "Si", "Si", "Si", "Si"], "cartesian_positions_angstrom": [[3.263, 9.77, -15.427], [3.272, 6.226, -15.433], [5.781, 0.925, -15.389], [5.78, 4.435, -15.394], [3.334, 2.686, -15.357], [5.677, 8.006, -15.228], [1.021, 6.265, -14.281], [0.998, 9.752, -14.241], [1.076, 2.698, -14.217], [4.328, 4.426, -13.34], [4.342, 0.951, -13.329], [4.291, 8.016, -13.056], [2.884, 9.936, -12.706], [0.434, 4.587, -12.704], [0.425, 0.837, -12.694], [2.886, 6.11, -12.69], [0.57, 7.966, -12.61], [2.91, 2.668, -12.555], [4.477, 2.657, -10.454], [0.034, 0.102, -10.431], [0.049, 5.278, -10.435], [1.591, 2.642, -10.423], [3.061, 10.582, -10.416], [4.692, 7.991, -10.427], [3.066, 5.423, -10.402], [1.507, 7.977, -10.39], [6.116, 3.48, -9.844], [4.576, 0.887, -9.803], [4.673, 6.216, -9.801], [3.098, 8.809, -9.776], [0.01, 8.958, -9.763], [3.05, 3.637, -9.722], [1.586, 0.892, -9.715], [1.516, 6.223, -9.71], [6.137, 3.53, -7.909], [4.602, 0.894, -7.897], [4.634, 6.221, -7.891], [3.087, 8.856, -7.876], [0.002, 8.905, -7.87], [1.554, 0.891, -7.854], [3.068, 3.576, -7.853], [1.529, 6.217, -7.85], [4.622, 4.446, -7.26], [6.147, 1.766, -7.259], [4.607, 9.776, -7.256], [1.512, 4.435, -7.25], [1.553, 9.764, -7.249], [3.086, 7.088, -7.247], [-0.001, 7.125, -7.246], [3.082, 1.794, -7.243], [3.081, 7.1, -5.353], [4.612, 9.772, -5.357], [3.079, 1.781, -5.352], [4.618, 4.443, -5.358], [-0.002, 7.111, -5.353], [1.543, 9.766, -5.354], [-0.003, 1.776, -5.359], [1.528, 4.438, -5.354], [4.617, 6.216, -4.719], [-0.0, 8.885, -4.72], [4.613, 0.889, -4.719], [-0.004, 3.55, -4.718], [1.536, 6.217, -4.723], [3.079, 8.878, -4.72], [1.539, 0.89, -4.724], [3.075, 3.558, -4.723], [4.614, 6.215, -2.832], [0.0, 8.879, -2.832], [4.614, 0.888, -2.832], [0.0, 3.552, -2.832], [1.538, 6.215, -2.832], [3.076, 8.879, -2.832], [1.538, 0.888, -2.832], [3.076, 3.552, -2.832], [6.152, 5.327, -2.209], [1.538, 7.991, -2.209], [0.0, 0.0, -2.209], [1.538, 2.664, -2.209], [3.076, 5.327, -2.209], [4.614, 7.991, -2.209], [3.076, 10.655, -2.209], [4.614, 2.664, -2.209], [6.152, 5.327, -0.315], [1.538, 7.991, -0.315], [0.0, 0.0, -0.315], [1.538, 2.664, -0.315], [3.076, 5.327, -0.315], [4.614, 7.991, -0.315], [3.076, 10.655, -0.315], [4.614, 2.664, -0.315], [4.614, 6.215, 0.315], [0.0, 8.879, 0.315], [4.614, 0.888, 0.315], [0.0, 3.552, 0.315], [1.538, 6.215, 0.315], [3.076, 8.879, 0.315], [1.538, 0.888, 0.315], [3.076, 3.552, 0.315], [4.614, 6.215, 2.203], [0.0, 8.879, 2.203], [4.614, 0.888, 2.203], [0.0, 3.552, 2.203], [1.538, 6.215, 2.203], [3.076, 8.879, 2.203], [1.538, 0.888, 2.203], [3.076, 3.552, 2.203], [3.076, 7.103, 2.826], [4.614, 9.767, 2.826], [3.076, 1.776, 2.826], [4.614, 4.44, 2.826], [0.0, 7.103, 2.826], [1.538, 9.767, 2.826], [0.0, 1.776, 2.826], [1.538, 4.44, 2.826], [3.072, 7.103, 4.718], [4.61, 9.772, 4.721], [3.081, 1.769, 4.726], [4.612, 4.442, 4.706], [-0.009, 7.102, 4.718], [1.538, 9.769, 4.711], [0.01, 1.771, 4.726], [1.541, 4.439, 4.714], [4.604, 6.207, 5.363], [0.0, 8.886, 5.338], [4.625, 0.89, 5.385], [-0.004, 3.559, 5.334], [1.53, 6.216, 5.355], [3.067, 8.88, 5.351], [1.547, 0.874, 5.38], [3.086, 3.548, 5.344], [6.144, 3.565, 7.202], [-0.003, 8.888, 7.208], [3.081, 3.534, 7.222], [3.069, 8.87, 7.232], [1.517, 6.223, 7.235], [4.593, 6.208, 7.257], [4.64, 0.902, 7.284], [1.557, 0.874, 7.284], [1.535, 2.655, 7.786], [4.603, 7.981, 7.797], [3.044, 5.313, 7.86], [1.531, 7.998, 7.874], [3.113, 10.641, 7.906], [6.131, 5.351, 7.889], [4.622, 2.688, 7.914], [0.025, 0.006, 7.938], [1.277, 2.978, 9.605], [4.861, 8.237, 9.634], [2.736, 4.928, 9.66], [3.435, 10.314, 9.732], [1.092, 7.967, 9.717], [0.143, 5.165, 9.79], [5.039, 2.784, 9.79], [6.012, 10.364, 9.83], [4.446, 4.64, 11.217], [1.776, 9.677, 11.278], [4.541, 1.049, 11.29], [1.745, 6.29, 11.339], [2.113, 2.58, 11.726], [4.188, 7.695, 11.776], [0.599, 0.894, 12.391], [0.592, 4.31, 12.471], [0.32, 7.91, 12.514], [3.584, 9.607, 13.104], [3.547, 6.011, 13.319], [3.788, 2.486, 13.33], [5.035, 0.612, 14.134], [5.04, 4.287, 14.18], [1.298, 9.626, 14.156], [1.274, 6.05, 14.224], [1.305, 2.493, 14.398], [4.939, 7.848, 14.42], [2.675, 4.305, 15.301], [2.631, 7.877, 15.299], [2.712, 0.724, 15.241], [5.764, 6.104, 16.058], [5.768, 9.664, 16.021], [5.755, 2.558, 16.059], [4.383, 4.354, 17.003], [4.376, 7.904, 17.096], [4.38, 0.796, 16.979], [1.929, 6.117, 17.052], [1.927, 9.681, 17.029], [1.934, 2.573, 17.154], [0.544, 4.325, 18.137], [0.553, 7.884, 18.092], [0.542, 0.781, 18.115], [3.6, 6.105, 18.872], [3.593, 9.635, 18.855], [3.578, 2.536, 18.886]]}, "structure_relaxed_in_r2scan": {"lattice_angstrom": [[6.152, 0.0, 0.0], [0.0, 10.655, 0.0], [1.674, 5.227, 35.19]], "species": ["Pt", "Pt", "Pt", "Pt", "Pt", "Pt", "Si", "Si", "Si", "Si", "Si", "Si", "Pt", "Pt", "Pt", "Pt", "Pt", "Pt", "Si", "Si", "Si", "Si", "Si", "Si", "Si", "Si", "C", "C", "C", "C", "C", "C", "C", "C", "Si", "Si", "Si", "Si", "Si", "Si", "Si", "Si", "C", "C", "C", "C", "C", "C", "C", "C", "Si", "Si", "Si", "Si", "Si", "Si", "Si", "Si", "C", "C", "C", "C", "C", "C", "C", "C", "Si", "Si", "Si", "Si", "Si", "Si", "Si", "Si", "C", "C", "C", "C", "C", "C", "C", "C", "Si", "Si", "Si", "Si", "Si", "Si", "Si", "Si", "C", "C", "C", "C", "C", "C", "C", "C", "Si", "Si", "Si", "Si", "Si", "Si", "Si", "Si", "C", "C", "C", "C", "C", "C", "C", "C", "Si", "Si", "Si", "Si", "Si", "Si", "Si", "Si", "C", "C", "C", "C", "C", "C", "C", "C", "Si", "Si", "Si", "Si", "Si", "Si", "Si", "Si", "C", "C", "C", "C", "C", "C", "C", "C", "Si", "Si", "Si", "Si", "Si", "Si", "Si", "Si", "Pt", "Pt", "Pt", "Pt", "Pt", "Pt", "Si", "Si", "Si", "Si", "Si", "Si", "Pt", "Pt", "Pt", "Pt", "Pt", "Pt", "Si", "Si", "Si", "Si", "Si", "Si", "Pt", "Pt", "Pt", "Pt", "Pt", "Pt", "Si", "Si", "Si", "Si", "Si", "Si"], "cartesian_positions_angstrom": [[3.203, 9.754, -15.469], [3.188, 6.211, -15.454], [5.735, 0.896, -15.392], [5.711, 4.39, -15.339], [3.276, 2.656, -15.406], [5.637, 7.978, -15.19], [0.968, 6.214, -14.242], [0.982, 9.766, -14.251], [1.037, 2.657, -14.24], [4.307, 4.399, -13.264], [4.324, 0.914, -13.312], [4.323, 7.997, -12.942], [2.871, 9.913, -12.722], [0.43, 4.541, -12.664], [0.391, 0.827, -12.7], [2.882, 6.099, -12.702], [0.65, 7.973, -12.657], [2.856, 2.621, -12.622], [4.487, 2.653, -10.432], [0.03, 0.103, -10.432], [0.052, 5.286, -10.416], [1.61, 2.645, -10.441], [3.063, 10.577, -10.412], [4.65, 7.99, -10.406], [3.079, 5.428, -10.394], [1.511, 7.98, -10.4], [6.13, 3.478, -9.843], [4.575, 0.885, -9.793], [4.678, 6.219, -9.78], [3.078, 8.814, -9.75], [-0.002, 8.955, -9.79], [3.061, 3.647, -9.73], [1.59, 0.892, -9.725], [1.522, 6.23, -9.71], [6.144, 3.525, -7.908], [4.6, 0.895, -7.896], [4.644, 6.222, -7.883], [3.08, 8.855, -7.867], [0.0, 8.912, -7.883], [1.56, 0.896, -7.865], [3.075, 3.588, -7.859], [1.534, 6.224, -7.85], [4.632, 4.448, -7.25], [6.15, 1.765, -7.253], [4.606, 9.777, -7.25], [1.516, 4.44, -7.248], [1.55, 9.771, -7.244], [3.091, 7.087, -7.233], [0.005, 7.134, -7.239], [3.084, 1.803, -7.238], [3.083, 7.099, -5.349], [4.613, 9.773, -5.357], [3.081, 1.785, -5.353], [4.623, 4.444, -5.356], [0.002, 7.116, -5.352], [1.542, 9.769, -5.354], [-0.0, 1.774, -5.359], [1.53, 4.439, -5.356], [4.621, 6.216, -4.714], [0.001, 8.886, -4.715], [4.614, 0.89, -4.716], [-0.0, 3.548, -4.715], [1.538, 6.216, -4.718], [3.079, 8.878, -4.716], [1.541, 0.891, -4.719], [3.077, 3.56, -4.719], [4.614, 6.215, -2.832], [0.0, 8.879, -2.832], [4.614, 0.888, -2.832], [0.0, 3.552, -2.832], [1.538, 6.215, -2.832], [3.076, 8.879, -2.832], [1.538, 0.888, -2.832], [3.076, 3.552, -2.832], [6.152, 5.327, -2.209], [1.538, 7.991, -2.209], [0.0, 0.0, -2.209], [1.538, 2.664, -2.209], [3.076, 5.327, -2.209], [4.614, 7.991, -2.209], [3.076, 10.655, -2.209], [4.614, 2.664, -2.209], [6.152, 5.327, -0.315], [1.538, 7.991, -0.315], [0.0, 0.0, -0.315], [1.538, 2.664, -0.315], [3.076, 5.327, -0.315], [4.614, 7.991, -0.315], [3.076, 10.655, -0.315], [4.614, 2.664, -0.315], [4.614, 6.215, 0.315], [0.0, 8.879, 0.315], [4.614, 0.888, 0.315], [0.0, 3.552, 0.315], [1.538, 6.215, 0.315], [3.076, 8.879, 0.315], [1.538, 0.888, 0.315], [3.076, 3.552, 0.315], [4.614, 6.215, 2.203], [0.0, 8.879, 2.203], [4.614, 0.888, 2.203], [0.0, 3.552, 2.203], [1.538, 6.215, 2.203], [3.076, 8.879, 2.203], [1.538, 0.888, 2.203], [3.076, 3.552, 2.203], [3.076, 7.103, 2.826], [4.614, 9.767, 2.826], [3.076, 1.776, 2.826], [4.614, 4.44, 2.826], [0.0, 7.103, 2.826], [1.538, 9.767, 2.826], [0.0, 1.776, 2.826], [1.538, 4.44, 2.826], [3.074, 7.098, 4.721], [4.613, 9.77, 4.717], [3.084, 1.768, 4.726], [4.614, 4.44, 4.707], [-0.008, 7.098, 4.721], [1.544, 9.769, 4.708], [0.014, 1.769, 4.726], [1.544, 4.439, 4.716], [4.606, 6.202, 5.369], [0.005, 8.885, 5.333], [4.629, 0.886, 5.376], [-0.001, 3.557, 5.336], [1.531, 6.213, 5.36], [3.071, 8.877, 5.344], [1.552, 0.872, 5.379], [3.088, 3.546, 5.344], [6.151, 3.557, 7.206], [0.006, 8.883, 7.2], [3.086, 3.535, 7.223], [3.079, 8.867, 7.222], [1.52, 6.216, 7.244], [4.596, 6.201, 7.273], [4.646, 0.895, 7.271], [1.564, 0.87, 7.289], [1.547, 2.654, 7.79], [4.612, 7.981, 7.789], [3.04, 5.307, 7.878], [1.539, 7.995, 7.867], [3.125, 10.633, 7.898], [6.138, 5.339, 7.905], [4.626, 2.675, 7.901], [0.027, -0.003, 7.926], [1.267, 2.954, 9.611], [4.891, 8.227, 9.622], [2.732, 4.933, 9.693], [3.452, 10.286, 9.72], [1.129, 8.015, 9.715], [0.132, 5.154, 9.818], [5.038, 2.744, 9.775], [6.012, 10.38, 9.831], [4.444, 4.563, 11.198], [1.76, 9.775, 11.252], [4.517, 1.041, 11.291], [1.708, 6.327, 11.294], [2.088, 2.541, 11.741], [4.183, 7.666, 11.747], [0.55, 0.911, 12.43], [0.624, 4.307, 12.475], [0.301, 7.952, 12.485], [3.528, 9.557, 13.108], [3.525, 6.019, 13.298], [3.807, 2.49, 13.307], [4.995, 0.57, 14.123], [5.054, 4.301, 14.153], [1.24, 9.599, 14.142], [1.244, 6.071, 14.189], [1.27, 2.472, 14.437], [4.974, 7.862, 14.397], [2.621, 4.317, 15.266], [2.602, 7.895, 15.283], [2.656, 0.688, 15.244], [5.732, 6.116, 16.029], [5.734, 9.67, 16.027], [5.693, 2.569, 16.045], [4.32, 4.364, 16.963], [4.307, 7.91, 17.07], [4.322, 0.826, 16.96], [1.892, 6.164, 17.057], [1.915, 9.727, 17.092], [1.891, 2.62, 17.199], [0.514, 4.364, 18.123], [0.525, 7.924, 18.076], [0.518, 0.803, 18.14], [3.576, 6.125, 18.866], [3.567, 9.646, 18.88], [3.557, 2.56, 18.896]]}}], "run_times": ["structure search with the learned potential PET-MAD, 2 runs (100 to 190 atoms): 508 to 1,389 s each on 16 vCPUs (AMD EPYC).", "r²SCAN relaxation in our DFT code, 2 runs (100 to 190 atoms): 96 to 219 s each on 16 vCPUs (AMD EPYC).", "r²SCAN single point in our DFT code (100 atoms): 147 s on 16 vCPUs (AMD EPYC).", "r²SCAN single point in our DFT code (190 atoms): 176 s on 16 vCPUs (AMD EPYC)."]}